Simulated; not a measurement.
{"property": "energy of a planar fault", "host": "CdSe", "host_structure": "wurtzite", "fault": "I1 stacking fault on (0 0 0 1)", "series": ["The I1 stacking fault on (0 0 0 1) in wurtzite crystals", "Planar faults in wurtzite CdSe"], "definition": "The energy is the excess over the perfect crystal, for each unit of the fault's area. A negative energy means that the faulted crystal lies below the perfect one.", "method": "r²SCAN, with plane waves and PAW, in a periodic cell of 30 atoms with no vacuum, and one fault in its 53 Å. The stacking defines the structure, so none was searched for. The atoms and the cell relaxed along the normal, keeping the threefold symmetry. The plane waves faded out smoothly about a cutoff of 450 eV, with Gaussian smearing of 0.01 eV, and energies are taken to zero width. It was relaxed on 6×6×1 k-points, and its energy is on 11×11×1 (generalised). The DFT code's search for lower electronic states ran on each final structure, and included magnetic ones. HSE06, PBEsol and LDA repeated it as single points on r²SCAN's structures, at 300, 300 and 300 eV. The structures were scaled by 0.992 for PBEsol and 0.980 for LDA, which brings the pure host to that functional's own volume. HSE06 took the coarser mesh, and its energies add r²SCAN's change from that to the finer one. TASK gave band edges alone. There is no spin–orbit coupling, and no vibration or temperature. Neighbours are listed out to 3.24 Å, or to 1.22 times the nearest one's distance if that is more.", "known_errors": "Against measured intrinsic, I2 and single Shockley faults in 20 semiconductors, the median error was 10% (6 mJ/m²) in r²SCAN, 11% in HSE06, 18% in PBEsol and 29% in LDA. r²SCAN missed by a factor of 1.7 to 4.6 in ZnO, where it was low, and in GaN, InN, BeO, ZnS and ZnSe, where it was high. Other stackings' energies weren't checked. Cells half as long again moved 14 faults' energies by 1.2 mJ/m² (0.5%) on average, and at most by 9 (2.5%).", "fault_energy_mJ_per_m2": {"r2SCAN": 0.6, "HSE06": 0.3, "PBEsol": -1.6, "LDA": -3.1}, "agreement": "A method is within 2 of zero, so the sign is unsure. They span 3.7, or 264% of their mean size.", "band_edges": {"about": "These are one-electron levels of the repeated cell, with no exciton. Each shift is from the perfect crystal's edge, aligned by the atoms' potentials midway between faults, and a narrowing over the gap means that the bands overlap. r²SCAN looked for the edges at the crystal's valleys and along lines of the plane's zone, and the other functionals took its best k-points, which are in the cell's first two reciprocal vectors. A share is a level's within 6 Å of a fault's middle, where 27% of the atoms lie. A level that the fault binds weakly or repels depends on the faults' spacing, and on the field that their steps of potential leave between them. A shift away from the gap comes from the repetition, and a lone fault has none. Against 12 measured falls of an exciton's energy at stacking faults, HSE06's narrowing had a median error of 23% (0.03 eV). It was within 15% for six of seven faults in 4H-SiC and 78% too large for the (4,1) fault, and 31 to 52% too small in GaN, ZnO and GaAs. Other boundaries' levels weren't checked. Cells half as long again moved five narrowings by 0.02 eV (14%) on average, and more than doubled 3C-SiC's, which is polar.", "HSE06": {"perfect_gap_eV": 1.547, "narrowing_eV": 0.006, "last_filled_level": {"shift_eV": 0.001, "share_near_a_fault": 0.26, "k_in_the_plane": [0.0, 0.0]}, "first_empty_level": {"shift_eV": -0.005, "share_near_a_fault": 0.28, "k_in_the_plane": [0.0, 0.0]}}, "r2SCAN": {"perfect_gap_eV": 1.111, "narrowing_eV": 0.006, "last_filled_level": {"shift_eV": 0.001, "share_near_a_fault": 0.26, "k_in_the_plane": [0.0, 0.0]}, "first_empty_level": {"shift_eV": -0.006, "share_near_a_fault": 0.28, "k_in_the_plane": [0.0, 0.0]}}, "TASK": {"perfect_gap_eV": 2.112, "narrowing_eV": 0.009, "last_filled_level": {"shift_eV": 0.001, "share_near_a_fault": 0.26, "k_in_the_plane": [0.0, 0.0]}, "first_empty_level": {"shift_eV": -0.007, "share_near_a_fault": 0.29, "k_in_the_plane": [0.0, 0.0]}}, "agreement_on_the_narrowing": "Every method is within 0.01 of zero."}, "rise_in_an_electron's_potential_energy_across_the_fault_towards_the_cation_face_eV": {"r2SCAN": -0.027, "HSE06": -0.028, "PBEsol": -0.022, "LDA": -0.019}, "at_the_fault_r2SCAN": {"energy_for_each_cell_of_the_plane_meV": 0.6, "area_of_that_cell_ang2": 16.31, "on_the_coarser_mesh_mJ_per_m2": 0.7, "expansion_along_the_normal_ang": 0.003, "before_relaxing_mJ_per_m2": 0.6, "layers_by_cubic_or_hexagonal_stacking": "hhhhhhhchhhhhhh", "nearest_inequivalent_atoms": [{"element": "Cd", "height_ang": -4.87, "stacking": "hexagonal", "neighbours_ang": "3 Se at 2.655, 1 Se at 2.661", "bader_charge_e": 0.83}, {"element": "Se", "height_ang": -2.21, "stacking": "hexagonal", "neighbours_ang": "3 Cd at 2.654, 1 Cd at 2.661", "bader_charge_e": -0.82}, {"element": "Cd", "height_ang": -1.33, "stacking": "cubic", "neighbours_ang": "3 Se at 2.654, 1 Se at 2.659", "bader_charge_e": 0.82}, {"element": "Se", "height_ang": 1.33, "stacking": "cubic", "neighbours_ang": "4 Cd at 2.657", "bader_charge_e": -0.82}, {"element": "Cd", "height_ang": 2.21, "stacking": "hexagonal", "neighbours_ang": "4 Se at 2.657", "bader_charge_e": 0.82}, {"element": "Se", "height_ang": 4.87, "stacking": "hexagonal", "neighbours_ang": "3 Cd at 2.655, 1 Cd at 2.660", "bader_charge_e": -0.83}]}, "perfect_crystal_r2SCAN": {"space_group": "P6_3mc (186)", "unstrained_cell_to_which_the_indices_refer": {"a_ang": 4.34, "b_ang": 4.34, "c_ang": 7.078, "alpha": 90.0, "beta": 90.0, "gamma": 120.0}, "bulk_modulus_at_fixed_shape_and_sites_GPa": 51, "unstrained_gap_eV": 1.11, "atoms": [{"element": "Se", "neighbours_ang": "3 Cd at 2.655, 1 Cd at 2.661", "bader_charge_e": -0.83}, {"element": "Cd", "neighbours_ang": "3 Se at 2.655, 1 Se at 2.661", "bader_charge_e": 0.83}]}, "structure_r2SCAN": {"space_group": "R3m (160)", "cell_ang": [[4.34, 0.0, 0.0], [2.17, 3.758, 0.0], [-2.17, 1.253, 53.088]], "atoms_ang": ["Cd 0.000 0.000 -0.001", "Se 2.170 3.758 2.659", "Cd 2.170 1.253 3.538", "Se 2.170 1.253 6.199", "Cd 2.170 3.758 7.078", "Se 2.170 3.758 9.738", "Cd 2.170 1.253 10.617", "Se 2.170 1.253 13.277", "Cd 2.170 3.758 14.156", "Se 2.170 3.758 16.817", "Cd 2.170 1.253 17.695", "Se 2.170 1.253 20.356", "Cd 2.170 3.758 21.235", "Se 2.170 3.758 23.896", "Cd 2.170 1.253 24.771", "Se 2.170 1.253 27.430", "Cd 0.000 2.506 28.313", "Se 0.000 2.506 30.973", "Cd 2.170 1.253 31.852", "Se 2.170 1.253 34.512", "Cd 0.000 2.506 35.391", "Se 0.000 2.506 38.051", "Cd 2.170 1.253 38.930", "Se 2.170 1.253 41.591", "Cd 0.000 2.506 42.470", "Se 0.000 2.506 45.130", "Cd 2.170 1.253 46.009", "Se 2.170 1.253 48.669", "Cd 0.000 2.506 49.548", "Se 0.000 2.506 52.209"]}, "run_times": ["r²SCAN relaxation of the perfect crystal, in the DFT code (4 atoms): 20 s on 8 vCPUs (AMD EPYC).", "r²SCAN relaxation of a fault, with single points of it and of the perfect crystal, in the DFT code (30 atoms): 378 s on 16 vCPUs (AMD EPYC).", "HSE06 single points on r²SCAN's structures, in the DFT code (30 atoms): 513 s on 16 vCPUs (AMD EPYC).", "PBEsol search for the perfect crystal's volume, in the DFT code (4 atoms): 10 s on 8 vCPUs (Intel Xeon).", "PBEsol single points on r²SCAN's structures, in the DFT code (30 atoms): 165 s on 16 vCPUs (Intel Xeon).", "LDA search for the perfect crystal's volume, in the DFT code (4 atoms): 13 s on 8 vCPUs (Intel Xeon).", "LDA single points on r²SCAN's structures, in the DFT code (30 atoms): 140 s on 16 vCPUs (Intel Xeon).", "TASK single points on r²SCAN's structures, in the DFT code (30 atoms): 458 s on 16 vCPUs (Intel Xeon Platinum 8259CL)."]}